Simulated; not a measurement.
{"material": "Fm-3m Al(111) on P6/mmm LaGa₂(0001)", "family": "joints between two conductors", "design": {"substrate": "LaGa2", "film": "Al", "fit": 1}, "method": "One abrupt interface between two stoichiometric slabs in vacuum, at 0 K, with the film strained to the substrate. Indices are on the axes of each space group's standard setting. Each crystal was relaxed beforehand in r²SCAN+rVV10 in VASP. The learned potential PET-MAD ranked its faces and endings, and with D3 chose the arrangement, and but for magnetic metals and some other magnets set the film's thinning and inner displacements and each slab's far face, which DFT holds as they are. r²SCAN+rVV10 in our DFT code (PAW, 480 eV, dipole correction) relaxed up to 6 Å on each side of the interface, and the same atoms of each slab alone, for up to three pairs of endings. The values are those of the pair with the highest work of separation less the cost of its two cuts, which is the potential's less what the bare slabs gain in DFT.", "check_against_measurements": {"summary": "The works were compared with published values for 30 pairs. The 6 pairs of solid elements, whose values rest on estimated surface energies, were 0.27 J/m² off (root mean square), but the 24 of a metal on a carbide, nitride or boride, mostly measured as liquid drops and then raised by 28% (the median by which the solid metals' calculated surface energies exceed their liquids' measured surface tensions), were 1.3 J/m² too high on average, and their differences hardly beat predicting none (1.15 against 1.26 J/m²). The work functions of 41 faces, nearly all of elements, were 0.31 eV off, and 0.11 eV too low on average. Works between other compounds, and the distance, are unchecked. About a fifth of the library was added after this comparison: most of its magnets, ordered alloys and semimetals, every crystal of over 24 atoms, and those with Pr, Nd or a noble gas.", "properties": {"work of separation": {"bar": "missed, with an error in a change of 1.18 J/m², against a bar of 0.45 and 1.44 for predicting no change", "least_change_taken_as_resolved": "1.45 J/m²"}, "contact potential": {"bar": "missed, with an error in a change of 0.41 eV, against a bar of 0.30 and 0.82 for predicting no change", "least_change_taken_as_resolved": "0.45 eV"}}}, "warnings": ["Nothing tests how far the two crystals would react in time, or whether this interface could be grown. Other faces, endings or oxygen contents can give very different values."], "substrate": {"formula": "LaGa2", "space_group": "P6/mmm", "lattice_lengths_A": [4.283, 4.283, 4.457], "face": "(0001)", "cells_in_the_ending": 1, "outer_planes_before_relaxing": "La, Ga₂ at 2.2 Å", "on_the_relaxed_bare_face": "each element's outermost atom lies at a depth of 0.0 Å for La and 1.9 Å for Ga", "bare_work_function_eV": 3.44}, "film": {"formula": "Al", "space_group": "Fm-3m", "lattice_lengths_A": [3.978, 3.978, 3.978], "face": "(111)", "cells_in_the_ending": 1, "outer_planes_before_relaxing": "Al, Al at 2.3 Å", "note": "The lattice lengths are the unstrained crystal's, and the bare levels the strained film's.", "bare_work_function_eV": 4.11}, "fit": "7 cells of Al(111) on 3 of LaGa₂(0001), with [12-3] along [1-100], in 47.7 Å² and 69 atoms; the film is strained by −0.3% and −0.3% in the plane and +0.4% along its normal", "values": {"work_of_separation_J_per_m2": 2.14, "shortest_distance_across_A": 3.09, "contact_potential_eV": 0.67}, "standard_errors": {}, "definitions": {"work_of_separation_J_per_m2": "The energy to part the interface into two relaxed slabs, with the film still strained.", "shortest_distance_across_A": "The shortest distance between an atom of the substrate and one of the film.", "contact_potential_eV": "The film's work function less the substrate's, on the bare faces that join."}, "search": ["the learned potential PET-MAD, with D3's dispersion, relaxed 32 placings of 2 pairs of endings, and has a work of separation of 2.29 J/m² for this one", "LaGa₂ ends, before relaxing and in one cell of its face, in La, Ga₂ at 2.2 Å"], "other_endings": ["in the same DFT with LaGa₂ ending in Ga₂, La at 2.2 Å, which ranks 0.40 J/m² behind: contact potential −0.23 eV and work of separation 1.75 J/m², with a bare work function of 4.34 eV for LaGa₂ and Al–Ga nearest across (its joined cell's furthest atom, of Ga, moved 0.42 Å)"], "bonding": "shortest distance across 3.09 Å (Al–La, the film's atom first); contacts within 1.17 times their covalent radii and 0.7 Å of both atoms' shortest: Al–La 25.2 per nm² at 3.09–3.61 Å", "structure": {"cell_A": [[0.0, 7.419, 0.0], [-6.425, -3.709, 0.0], [0.0, 0.0, 38.4]], "symbols": "Ga Ga La Ga Ga La Ga Ga La Ga Ga La Ga Ga La Ga Ga La Ga Ga La Ga Ga La Ga Ga La Al Al Al Al Al Al Al Al Al Al Al Al Al Al Al Al Al Al Al Al Al Al Al Al Al Al Al Al Al Al Al Al Al Al Al Al Al Al Al Al Al Al", "substrate_atoms": 27, "positions_from_the_learned_potential_A": [[-4.28, 2.46, 6.77], [-2.14, 1.23, 6.77], [-4.28, -0.0, 8.66], [-4.28, 2.47, 10.83], [-2.14, 1.24, 10.83], [-4.28, -0.0, 13.02], [-4.28, 2.47, 15.32], [-2.14, 1.23, 15.07], [-4.28, 0.02, 17.34], [-6.42, -1.25, 6.77], [-4.28, 4.94, 6.77], [-6.42, 3.71, 8.66], [-6.42, -1.24, 10.83], [-4.28, -2.47, 10.83], [-6.42, 3.71, 13.02], [-0.01, 2.47, 15.36], [-4.29, -2.47, 15.08], [-6.42, 3.7, 17.34], [-2.14, 6.17, 6.77], [-6.42, 1.23, 6.77], [-2.14, 3.71, 8.66], [-2.14, 6.18, 10.83], [-0.0, 4.95, 10.83], [-2.13, 3.71, 13.01], [-2.14, 6.18, 15.36], [-0.0, 4.94, 15.08], [-2.16, 3.7, 17.35], [-0.01, 2.44, 31.63], [-4.9, -0.74, 29.31], [-6.12, 0.32, 27.01], [-0.0, 2.44, 24.7], [-4.92, -0.75, 22.4], [-6.18, 0.37, 19.94], [-1.84, 0.32, 31.63], [-0.31, 0.85, 29.31], [-1.53, 1.91, 27.01], [-1.84, 0.32, 24.7], [-0.31, 0.88, 22.4], [-1.54, 1.83, 19.93], [-5.51, 3.5, 31.63], [-3.98, 4.03, 29.31], [-5.2, -2.33, 27.01], [-5.51, 3.5, 24.7], [-4.03, 4.01, 22.38], [-5.12, -2.29, 19.94], [-3.68, -1.8, 31.63], [-2.14, 6.15, 29.31], [-3.37, -0.21, 27.01], [-3.67, -1.8, 24.7], [-2.14, 6.15, 22.5], [-3.35, -0.2, 20.29], [-0.92, 5.09, 31.63], [-5.82, 1.91, 29.31], [-0.62, 6.68, 27.01], [-0.92, 5.09, 24.7], [-5.77, 1.88, 22.38], [-0.61, 6.67, 20.29], [-4.6, 0.85, 31.63], [-3.06, 1.38, 29.31], [-4.29, 2.44, 27.01], [-4.59, 0.85, 24.7], [-3.05, 1.44, 22.38], [-4.28, 2.45, 19.75], [-2.76, 2.97, 31.63], [-1.23, 3.5, 29.31], [-2.45, 4.56, 27.01], [-2.76, 2.97, 24.7], [-1.2, 3.48, 22.41], [-2.45, 4.57, 20.3]], "relaxed_positions_A": [[-4.28, 2.46, 6.77], [-2.14, 1.23, 6.77], [-4.28, -0.0, 8.66], [-4.28, 2.47, 10.83], [-2.14, 1.24, 10.83], [-4.28, -0.0, 13.04], [-4.28, 2.47, 15.26], [-2.13, 1.24, 15.28], [-4.27, 0.01, 17.44], [-6.42, -1.25, 6.77], [-4.28, 4.94, 6.77], [-6.42, 3.71, 8.66], [-6.42, -1.24, 10.83], [-4.28, -2.47, 10.83], [-6.43, 3.71, 13.04], [0.0, 2.47, 15.26], [-4.29, -2.47, 15.29], [-6.41, 3.68, 17.44], [-2.14, 6.17, 6.77], [-6.42, 1.23, 6.77], [-2.14, 3.71, 8.66], [-2.14, 6.18, 10.83], [0.0, 4.95, 10.83], [-2.14, 3.71, 13.03], [-2.14, 6.18, 15.3], [0.0, 4.94, 15.29], [-2.16, 3.71, 17.44], [-0.01, 2.45, 31.79], [-4.9, -0.73, 29.47], [-6.13, 0.33, 27.17], [-0.01, 2.45, 24.86], [-4.93, -0.74, 22.53], [-6.17, 0.38, 20.07], [-1.85, 0.33, 31.79], [-0.31, 0.86, 29.47], [-1.54, 1.92, 27.17], [-1.84, 0.33, 24.86], [-0.32, 0.89, 22.53], [-1.54, 1.86, 20.07], [-5.52, 3.51, 31.79], [-3.98, 4.04, 29.47], [-5.21, -2.32, 27.17], [-5.51, 3.51, 24.86], [-4.03, 4.02, 22.49], [-5.14, -2.28, 20.08], [-3.68, -1.79, 31.79], [-2.15, 6.16, 29.47], [-3.37, -0.2, 27.17], [-3.68, -1.79, 24.86], [-2.15, 6.16, 22.61], [-3.36, -0.2, 20.39], [-0.93, 5.1, 31.79], [-5.82, 1.92, 29.47], [-0.62, 6.69, 27.17], [-0.92, 5.1, 24.86], [-5.78, 1.89, 22.5], [-0.62, 6.69, 20.39], [-4.6, 0.86, 31.79], [-3.07, 1.39, 29.47], [-4.29, 2.45, 27.17], [-4.6, 0.86, 24.86], [-3.06, 1.43, 22.5], [-4.28, 2.46, 19.92], [-2.76, 2.98, 31.79], [-1.23, 3.51, 29.47], [-2.45, 4.57, 27.17], [-2.76, 2.98, 24.86], [-1.2, 3.5, 22.53], [-2.44, 4.59, 20.39]], "largest_force_eV_per_A": 0.015}, "run_times": ["structure search with the learned potential PET-MAD and D3 (69 atoms): 102 s on 16 vCPUs (AMD EPYC).", "r²SCAN+rVV10 relaxation of a slab in our DFT code, 2 runs (42 to 69 atoms): 42 to 247 s each on 16 vCPUs (AMD EPYC, Intel Xeon).", "r²SCAN+rVV10 single point of a slab in our DFT code, 2 runs (42 to 69 atoms): 19 to 98 s each on 16 vCPUs (AMD EPYC).", "r²SCAN+rVV10 relaxation of a slab in our DFT code, 3 runs (27 to 69 atoms): 170 to 498 s each on 16 vCPUs (AMD EPYC).", "r²SCAN+rVV10 single point of a slab in our DFT code, 3 runs (27 to 69 atoms): 123 to 400 s each on 16 vCPUs (AMD EPYC, Intel Xeon)."]}